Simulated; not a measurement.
{"formula": "TaCrP", "space_group": "P-62m", "property": "magnetic ground state among collinear orders", "method": {"name": "r²SCAN", "program": "dft", "known_error": "On metals of V to Ni other than oxides and halides in our tests, it told rightly whether a magnet has a net moment or is an antiferromagnet in 82 of 96, made strong magnets' net moments 14% too large on average, and gave moments to 13 of 22 that have no magnetic order. Its competing phases and elements may have used any of our builds. Put on one zero, their energies agreed within 0.13 meV per atom in nine of ten, but about one magnetic run in fifty ended in another state."}, "notes": ["The moments are spins alone, and a site's is that within a sphere whose radius is about 0.4 of its atom's shortest bond.", "The values with spin–orbit coupling rest on a further run, with no atom moved and the spins started along c. All the others leave it out.", "r²SCAN puts the magnetic metals Cr, Fe and Co too low in energy beside many of their compounds, so one that has been made can seem unstable, most of all where that element is among its competing phases.", "Plain r²SCAN's moments in the antiferromagnetic metals that we tested were about right where the measured ones are large, but 1 to 2 μB too high where those are about 2 μB or less. Plain r²SCAN also gives moments, small or large, to many metals that have no magnetic order."], "caution": "Some of these results are doubtful; see the notes after them.", "values": {"magnetic_order": "antiferromagnetic", "kind_of_order_is_decided_in_this_method": true, "net_moment_μB_per_formula_unit": 0.0, "site_moments_μB": {"Ta": [0.06, -0.06, 0.0], "Cr": [1.69, -1.69, 1.51, -1.51]}, "with_spin_orbit": {"sizes_of_spin_moments_μB": {"Cr": {"from": 1.5, "to": 1.69}}}, "without_it_on_the_same_k_points": {"sizes_of_spin_moments_μB": {"Cr": {"from": 1.5, "to": 1.69}}}, "list_of_orders": [{"order": "the ground state's order (spins opposed in 2/3 of the Cr–Cr pairs at 2.70 Å, none at 3.47 Å and 2/3 at 6.33 Å)", "energy_meV_per_magnetic_atom": -94}, {"order": "spins opposed in 2/3 of the Cr–Cr pairs at 2.70 Å, none at 3.47 Å and none at 6.33 Å", "energy_meV_per_magnetic_atom": -81}, {"order": "parallel spins (0.9 μB on Cr)", "energy_meV_per_magnetic_atom": 0}, {"order": "spins opposed in 2/3 of the Cr–Cr pairs at 2.70 Å, all at 3.47 Å and 2/3 at 6.33 Å (0.8 to 1.1 μB on Cr)", "energy_meV_per_magnetic_atom": 5.8}]}, "structure": {"cell": {"a": 6.333, "c": 3.474}, "sites": [["Ta", "3f", 0.4107, 0, 0], ["Cr", "3g", 0.7535, 0, 0.5], ["P", "1a", 0, 0, 0], ["P", "2d", "1/3", "2/3", 0.5]], "relaxed_in": "r²SCAN", "starting_structure": "a calculated one from the Open Quantum Materials Database"}, "ground_state": {"method": "r²SCAN", "program": "dft", "energy_above_hull_meV_per_atom": 24}, "notes_on_the_results": {"notes": ["By their coarse meshes of k-points, the list's energies can be several meV off.", "The crystal lies 24 meV per atom above another structure of this formula, one from the Materials Project in space group Pnma.", "Spins are opposed in 2/3 of the Cr–Cr pairs at 2.70 Å and in none at 3.47 Å. The spins form alternating (100) layers, 1.4 to 2.8 Å apart.", "This is the lowest state found from 23 collinear starts. The list's distances and energies, per Cr, are from rougher runs with fewer k-points, on one structure close to the final one. With the two compared states relaxed and with the full k-points, this state lies 48 meV per Cr below parallel spins. The list leaves out further states, from +21 up.", "In its magnetic order, a distortion strains the crystal by up to 0.2% and shifts atoms by up to 0.02 Å, which is averaged out in the structure that is given."]}}